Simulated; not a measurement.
{"material": "Hf0.5Zr0.5O2 with Gd on 6.25% of the cation sites and compensating vacancies on 1.56% of the O sites, as a (001) film at +1% biaxial strain", "series": ["Hf0.5Zr0.5O2 with 2 X on cation sites and 1 anion vacancy, in a cell of 32 formula units, as a (001) film at +1% strain: the element X changes", "Hf0.5Zr0.5O2 with 2 Gd on cation sites and 1 anion vacancy, in a cell of 32 formula units, as a (001) film: the strain changes", "Fluorite oxides with 2 Gd on cation sites and 1 anion vacancy, in a cell of 32 formula units, as a (001) film at +1% strain: the host changes"], "method": "Plane-wave PAW DFT in our DFT code, with static nuclei, in a neutral periodic cell of 32 formula units, Hf15Zr15Gd2O63. Structures were searched with the learned potential PET-MAD, which also proposed the steps, and relaxed on r²SCAN+rVV10's forces at the k-point (¼, ¼, ¼). Values in r²SCAN, PBEsol and LDA are each relaxed again in that functional, on its own lattice, and HSE06's are single points on the r²SCAN+rVV10 structures. Energies, gaps and charges are taken on four k-points that include Γ, after a search for lower electronic states, which also tries spin in the main method, and in the others if the gap is narrow. A gap is between the last filled and the first empty level there, a defect's included. The smooth cutoff is centred at 570 eV, or 510 eV in HSE06. The film is a bulk cell with no surfaces, whose plane is held at this strain from the same composition's stress-free polar phase (positive is tensile). It can stretch and shear out of that plane. The polar phase's long axis is a, its polar and spacer layers alternate along b, and its polar axis is c. Space groups are those of the pure oxides. Each phase was tested for a plateau by relaxing its atoms further, towards 0.001 eV/Å, and then its cell if they moved, and any fall of over 0.5 meV per formula unit was kept. The cations are in one fixed quasi-random arrangement. The 4f shell of Gd is held in the core. Coordinations are Hoppe's effective ones, with their weighted bond lengths. PET-MAD tried each compensating vacancy or guest anion on each site in turn, separately in each stress-free phase. The search for the tetragonal phase leans against forms in which Hf and Zr lose their eighth bond, and of two searches for a sevenfold phase, one that keeps it whole is preferred to one that half collapses. Each rival phase is clamped to the same plane, in the lowest of the orientations that fit it best. The polar phase has the film's named orientation, and is listed again in its own lowest one, which is the fair match for its rivals. Lattices are in the first one's axes. The orientations that are tried follow the pure phase's shape and symmetry, so with dopants or vacancies an untried one can lie lower. The other methods keep the main one's orientations, which needn't be their lowest, as the functionals differ in how far they favour a denser one. A phase that wasn't found may last in an orientation that fits less well. Two cells' levels are lined up by the mean electrostatic potential at their O atoms. There is no vibrational, surface or interface energy.", "known_errors": ["The checks against measurements give mean differences, for r²SCAN+rVV10 unless another method is named. Our marks were set beforehand. A value's is in brackets, and changes between compositions or stresses have to be within 50% of their size, with 80% going the right way.", "The polar phase's lattice constants, against measured ones of HfO2 with Ce, Y or Zr and of ZrO2: 0.6% off on 16 values (mark 1%). This met our marks.", "The HSE06 gap, against a film of Hf0.5Zr0.5O2: 6% too high on 1 value (mark 10%). This met our marks.", "The tetragonal phase's energy over the monoclinic's at 0 K, against the heats of that change in hot HfO2 and ZrO2: 28% too high on 2 values (mark 30%); the change is 98% off. This missed our marks.", "Whether the dopants with which one lab found a high remanent polarisation (Y, La, Sr, Ba, Nd, Sm and Er) favour polar over monoclinic HfO2, at 6.25%, more than those with a low one (Al, Ga, In, Mg, Co and Ni): 42 of 42 pairs go the right way. This met our marks. The order within either group wasn't tested.", "Which way HfO2's phases move with more Y, Sr, Ba, Mg or Ce, against experiment: 5 of 6 go the right way. This met our marks. The wrong one is Mg's.", "Other dopants weren't checked, nor the effects of vacancies or strain.", "VASP's r²SCAN+rVV10 differs by 6% on 23 energies (of 36 meV per formula unit on average).", "In undoped crystals, on 33 energies (of 47 meV per formula unit on average), the differences from the RPA are 6% for r²SCAN+rVV10, 33% for r²SCAN, 13% for PBEsol, 35% for LDA and 50% for HSE06.", "A doped cell's stress-free phases are searched twice, the second time harder. So a lower form may remain.", "Another quasi-random arrangement of the dopants changed 84 energies between phases by 24% on average, and 28 meV per formula unit at most."], "doubts": ["Some of these results are doubtful; see the notes after them."], "energy_over_the_polar_phase_meV_per_formula_unit": {"monoclinic (P2₁/c)": {"r²SCAN+rVV10": -21.8, "r²SCAN": -36.4, "PBEsol": -40.3, "LDA": -29.2, "HSE06": -46.0, "methods_agree_on_the_sign": "yes"}, "antipolar orthorhombic (Pbca)": {"r²SCAN+rVV10": -15.6, "r²SCAN": -10.8, "PBEsol": -12.9, "LDA": -15.8, "HSE06": -6.6, "methods_agree_on_the_sign": "yes"}, "tetragonal (P4₂/nmc)": {"r²SCAN+rVV10": 28.6, "r²SCAN": 26.8, "PBEsol": 25.4, "LDA": 23.7, "HSE06": 24.8, "methods_agree_on_the_sign": "yes"}, "best-oriented polar": {"r²SCAN+rVV10": -5.4, "r²SCAN": -5.4, "PBEsol": -5.1, "LDA": -5.0, "HSE06": -4.2, "methods_agree_on_the_sign": "yes"}}, "lowest_of_these": {"r²SCAN+rVV10": "monoclinic", "r²SCAN": "monoclinic", "PBEsol": "monoclinic", "LDA": "monoclinic", "HSE06": "monoclinic"}, "changes": {"from": "Hf0.5Zr0.5O2 with Gd on 6.25% of the cation sites and compensating vacancies on 1.56% of the O sites, as a (001) film at 0% biaxial strain", "the monoclinic (P2₁/c) phase's energy over that of the polar phase in the film's named orientation, in meV per formula unit": {"r²SCAN+rVV10": -5.7, "r²SCAN": -4.6, "PBEsol": -6.0, "LDA": -7.4, "HSE06": -5.2, "methods_agree_on_the_sign": "yes"}, "the antipolar orthorhombic (Pbca) phase's energy over that of the polar phase in the film's named orientation, in meV per formula unit": {"r²SCAN+rVV10": -4.9, "r²SCAN": -3.9, "PBEsol": -4.8, "LDA": -5.7, "HSE06": -1.4, "methods_agree_on_the_sign": "too close to tell"}, "the tetragonal (P4₂/nmc) phase's energy over that of the polar phase in the film's named orientation, in meV per formula unit": {"r²SCAN+rVV10": 1.0, "r²SCAN": -1.4, "PBEsol": 0.3, "LDA": 6.3, "HSE06": -1.6, "methods_agree_on_the_sign": "too close to tell"}, "the best-oriented polar phase's energy over that of the polar phase in the film's named orientation, in meV per formula unit": {"r²SCAN+rVV10": -5.4, "r²SCAN": -5.4, "PBEsol": -5.1, "LDA": -5.0, "HSE06": -4.2, "methods_agree_on_the_sign": "yes"}, "the polar phase's gap, in eV": {"r²SCAN+rVV10": -0.01, "r²SCAN": -0.01, "PBEsol": 0.0, "LDA": -0.01, "HSE06": -0.01, "methods_agree_on_the_sign": "too close to tell"}, "the polar phase's last filled and first empty levels, in eV": {"HSE06": [-0.01, -0.03]}}, "phases": {"polar orthorhombic (Pca2₁)": {"search": "PET-MAD relaxed 17 starts, of which 17 kept this phase, and r²SCAN+rVV10 refined 1.", "r²SCAN+rVV10": {"a_b_c_A": [5.321, 5.108, 5.064], "angles_deg": [89.7, 90.0, 90.0], "volume_per_cation_site_A3": 34.41, "by_element": {"Gd": {"coordination": 6.4, "bond_A": 2.303, "bader_charge_e": 2.2}, "Hf": {"coordination": 6.7, "bond_A": 2.138, "bader_charge_e": 2.73}, "Zr": {"coordination": 6.5, "bond_A": 2.148, "bader_charge_e": 2.69}, "O": {"coordination": 3.3, "bond_A": 2.148, "bader_charge_e": -1.36}}, "mean_anion_shifts_from_fluorite_A": {"tetragonal_along_a": 0.356, "polar_along_c": 0.265, "antipolar_along_c": 0.264}, "mean_stress_in_the_plane_GPa": 4.2, "rms_shift_from_the_pure_phase_A": 0.1}, "r²SCAN": {"a_b_c_A": [5.337, 5.121, 5.081], "angles_deg": [89.6, 90.0, 90.0]}, "PBEsol": {"a_b_c_A": [5.312, 5.103, 5.056], "angles_deg": [89.6, 90.0, 90.0]}, "LDA": {"a_b_c_A": [5.265, 5.065, 5.011], "angles_deg": [89.6, 90.0, 90.0]}, "gap_eV": {"r²SCAN+rVV10": 3.76, "r²SCAN": 3.83, "PBEsol": 3.37, "LDA": 3.33, "HSE06": 4.86}, "lowest_sites_found": [{"what": "anion vacancy", "bonded_sites": ["Gd", "Hf", "Zr"], "nearest_dopant_A": 2.1}]}, "monoclinic (P2₁/c)": {"search": "PET-MAD relaxed 22 starts, of which 22 kept this phase, and r²SCAN+rVV10 refined 4.", "r²SCAN+rVV10": {"a_b_c_A": [5.321, 5.108, 5.261], "angles_deg": [98.8, 90.2, 90.0], "volume_per_cation_site_A3": 35.33, "by_element": {"Gd": {"coordination": 6.8, "bond_A": 2.301, "bader_charge_e": 2.2}, "Hf": {"coordination": 6.6, "bond_A": 2.13, "bader_charge_e": 2.72}, "Zr": {"coordination": 6.6, "bond_A": 2.145, "bader_charge_e": 2.68}, "O": {"coordination": 3.4, "bond_A": 2.144, "bader_charge_e": -1.35}}, "mean_stress_in_the_plane_GPa": 2.8}, "r²SCAN": {"a_b_c_A": [5.337, 5.121, 5.289], "angles_deg": [99.0, 90.2, 90.0]}, "PBEsol": {"a_b_c_A": [5.312, 5.103, 5.267], "angles_deg": [99.1, 90.1, 90.0]}, "LDA": {"a_b_c_A": [5.265, 5.065, 5.216], "angles_deg": [99.1, 90.1, 90.0]}, "gap_eV": {"r²SCAN+rVV10": 4.24, "r²SCAN": 4.31, "PBEsol": 3.79, "LDA": 3.74, "HSE06": 5.36}, "last_filled_and_first_empty_levels'_shifts_from_the_polar_phase_eV": {"HSE06": [-0.04, 0.46]}, "lowest_sites_found": [{"what": "anion vacancy", "bonded_sites": ["Hf", "Hf", "Zr"], "nearest_dopant_A": 3.6}]}, "antipolar orthorhombic (Pbca)": {"search": "PET-MAD relaxed 18 starts, of which 18 kept this phase, and r²SCAN+rVV10 refined 2.", "r²SCAN+rVV10": {"a_b_c_A": [5.321, 5.108, 4.999], "angles_deg": [90.1, 90.2, 90.0], "volume_per_cation_site_A3": 33.97, "by_element": {"Gd": {"coordination": 6.4, "bond_A": 2.296, "bader_charge_e": 2.19}, "Hf": {"coordination": 6.8, "bond_A": 2.139, "bader_charge_e": 2.73}, "Zr": {"coordination": 6.7, "bond_A": 2.151, "bader_charge_e": 2.68}, "O": {"coordination": 3.4, "bond_A": 2.148, "bader_charge_e": -1.36}}, "mean_stress_in_the_plane_GPa": 2.9}, "r²SCAN": {"a_b_c_A": [5.337, 5.121, 5.014], "angles_deg": [90.1, 90.3, 90.0]}, "PBEsol": {"a_b_c_A": [5.312, 5.103, 4.994], "angles_deg": [90.1, 90.2, 90.0]}, "LDA": {"a_b_c_A": [5.265, 5.065, 4.954], "angles_deg": [90.1, 90.2, 90.0]}, "gap_eV": {"r²SCAN+rVV10": 3.96, "r²SCAN": 4.04, "PBEsol": 3.54, "LDA": 3.5, "HSE06": 5.06}, "last_filled_and_first_empty_levels'_shifts_from_the_polar_phase_eV": {"HSE06": [-0.09, 0.1]}, "lowest_sites_found": [{"what": "anion vacancy", "bonded_sites": ["Gd", "Hf", "Zr"], "nearest_dopant_A": 2.0}]}, "tetragonal (P4₂/nmc)": {"search": "PET-MAD relaxed 27 starts, of which 26 kept this phase, and r²SCAN+rVV10 refined 3.", "r²SCAN+rVV10": {"a_b_c_A": [5.321, 5.108, 5.082], "angles_deg": [89.8, 92.9, 90.0], "volume_per_cation_site_A3": 34.49, "by_element": {"Gd": {"coordination": 7.5, "bond_A": 2.359, "bader_charge_e": 2.22}, "Hf": {"coordination": 6.3, "bond_A": 2.129, "bader_charge_e": 2.73}, "Zr": {"coordination": 6.1, "bond_A": 2.135, "bader_charge_e": 2.69}, "O": {"coordination": 3.2, "bond_A": 2.144, "bader_charge_e": -1.36}}, "mean_stress_in_the_plane_GPa": 3.9, "rms_shift_from_the_pure_phase_A": 0.23, "share_of_Hf_and_Zr_with_eight_bonds_of_those_that_vacancies_allow": 0.34}, "r²SCAN": {"a_b_c_A": [5.337, 5.121, 5.098], "angles_deg": [89.9, 93.3, 90.0]}, "PBEsol": {"a_b_c_A": [5.312, 5.103, 5.077], "angles_deg": [89.9, 93.4, 90.0]}, "LDA": {"a_b_c_A": [5.265, 5.065, 5.028], "angles_deg": [89.9, 92.9, 90.0]}, "gap_eV": {"r²SCAN+rVV10": 4.51, "r²SCAN": 4.54, "PBEsol": 4.05, "LDA": 4.04, "HSE06": 5.65}, "last_filled_and_first_empty_levels'_shifts_from_the_polar_phase_eV": {"HSE06": [-0.08, 0.71]}, "lowest_sites_found": [{"what": "anion vacancy", "bonded_sites": ["Hf", "Hf", "Hf", "Zr"], "nearest_dopant_A": 4.2}]}, "best-oriented polar": {"search": "PET-MAD relaxed 18 starts, of which 18 kept this phase, and r²SCAN+rVV10 refined 2.", "r²SCAN+rVV10": {"a_b_c_A": [5.321, 5.108, 5.034], "angles_deg": [89.7, 90.1, 90.0], "volume_per_cation_site_A3": 34.21, "by_element": {"Gd": {"coordination": 6.4, "bond_A": 2.298, "bader_charge_e": 2.2}, "Hf": {"coordination": 6.7, "bond_A": 2.135, "bader_charge_e": 2.73}, "Zr": {"coordination": 6.5, "bond_A": 2.144, "bader_charge_e": 2.69}, "O": {"coordination": 3.4, "bond_A": 2.144, "bader_charge_e": -1.36}}, "mean_stress_in_the_plane_GPa": 2.3}, "r²SCAN": {"a_b_c_A": [5.337, 5.121, 5.049], "angles_deg": [89.6, 90.1, 90.0]}, "PBEsol": {"a_b_c_A": [5.312, 5.103, 5.028], "angles_deg": [89.6, 90.1, 90.0]}, "LDA": {"a_b_c_A": [5.265, 5.065, 4.987], "angles_deg": [89.6, 90.1, 90.0]}, "gap_eV": {"r²SCAN+rVV10": 3.8, "r²SCAN": 3.86, "PBEsol": 3.4, "LDA": 3.36, "HSE06": 4.9}, "last_filled_and_first_empty_levels'_shifts_from_the_polar_phase_eV": {"HSE06": [-0.01, 0.02]}}, "non-polar orthorhombic (Pbcn)": {"not_found": "It wasn't found without stress, so it wasn't tried as a film."}}, "r²SCAN+rVV10_structure_of_the_polar_phase": {"cell_A": [[10.643, 0.0, 0.0], [0.0, 10.217, 0.0], [-0.006, 0.059, 10.127]], "fractional_positions": {"Gd": "0.0100 0.0040 0.0026; 0.2370 0.5103 0.2557", "Hf": "0.0150 0.0094 0.4993; 0.9805 0.2426 0.7505; 0.0157 0.5085 0.5038; 0.9853 0.7417 0.2504; 0.2641 0.2407 0.5026; 0.2663 0.7446 0.5021; 0.5015 0.2370 0.2586; 0.4855 0.2423 0.7513; 0.5143 0.5096 0.9962; 0.5130 0.5118 0.4960; 0.4851 0.7450 0.2488; 0.7336 0.0085 0.7517; 0.7640 0.2443 0.0006; 0.7666 0.2423 0.5024; 0.7666 0.7386 0.9962", "Zr": "0.9821 0.2458 0.2524; 0.0131 0.5091 0.9998; 0.9830 0.7400 0.7487; 0.2346 0.0109 0.2547; 0.2330 0.0049 0.7441; 0.2597 0.2321 0.9810; 0.2350 0.5077 0.7504; 0.2656 0.7425 0.9985; 0.5158 0.0077 0.0022; 0.5162 0.0063 0.5025; 0.4854 0.7416 0.7496; 0.7406 0.0073 0.2497; 0.7333 0.5119 0.2502; 0.7322 0.5071 0.7474; 0.7664 0.7441 0.4999", "O": "0.1455 0.1530 0.1288; 0.1141 0.1462 0.3763; 0.1331 0.1431 0.6218; 0.1198 0.1498 0.8660; 0.0627 0.4068 0.1769; 0.1734 0.4041 0.4447; 0.0630 0.4113 0.6870; 0.1878 0.4120 0.9414; 0.1279 0.6563 0.1222; 0.1133 0.6469 0.3794; 0.1374 0.6421 0.6244; 0.1142 0.6382 0.8723; 0.0721 0.9114 0.2003; 0.1870 0.9155 0.4387; 0.0648 0.9087 0.6776; 0.1895 0.9043 0.9192; 0.3886 0.1417 0.1243; 0.3694 0.1135 0.3745; 0.3875 0.1112 0.6236; 0.3665 0.1012 0.8715; 0.4149 0.3567 0.4028; 0.3151 0.3378 0.6797; 0.4275 0.3446 0.9252; 0.3906 0.6137 0.1218; 0.3715 0.6219 0.3805; 0.3846 0.6053 0.6255; 0.3653 0.6081 0.8741; 0.3236 0.8525 0.1728; 0.4326 0.8483 0.4252; 0.3202 0.8410 0.6755; 0.4379 0.8411 0.9278; 0.6389 0.1437 0.1286; 0.6196 0.1429 0.3808; 0.6374 0.1444 0.6292; 0.6109 0.1436 0.8786; 0.5505 0.4077 0.1725; 0.6719 0.4032 0.4233; 0.5629 0.4059 0.6710; 0.6770 0.4069 0.9254; 0.6352 0.6432 0.1242; 0.6138 0.6444 0.3737; 0.6330 0.6410 0.6220; 0.6157 0.6433 0.8737; 0.5688 0.9132 0.1816; 0.6836 0.9088 0.4282; 0.5676 0.9095 0.6795; 0.6834 0.9105 0.9304; 0.8798 0.1192 0.1321; 0.8649 0.1081 0.3800; 0.8859 0.1073 0.6256; 0.8558 0.1152 0.8712; 0.8100 0.3483 0.1763; 0.9258 0.3461 0.4296; 0.8157 0.3421 0.6766; 0.9324 0.3395 0.9296; 0.8831 0.6097 0.1241; 0.8640 0.6083 0.3738; 0.8842 0.6071 0.6239; 0.8610 0.5987 0.8737; 0.8230 0.8460 0.1707; 0.9326 0.8427 0.4289; 0.8144 0.8425 0.6779; 0.9275 0.8257 0.9216"}}, "notes_on_the_results": {"doubts": ["The cell that is listed as tetragonal is so only on average. It has distorted with the cell's own period, and only 34% of the Hf and Zr that could have eight bonds keep them. An undistorted tetragonal phase would lie higher."]}, "run_times": ["one phase's search with PET-MAD, and its r²SCAN+rVV10 relaxations in our DFT code, 3 runs (95 atoms): 1,037 to 1,419 s each on 4 vCPUs (AMD EPYC).", "one phase's search with PET-MAD, and its r²SCAN+rVV10 relaxations in our DFT code, 7 runs (95 atoms): 815 to 3,901 s each on 8 vCPUs (AMD EPYC).", "tighter r²SCAN+rVV10 relaxations of the phases in our DFT code, 6 runs (95 atoms): 60 to 239 s each on 8 vCPUs (AMD EPYC, Intel Xeon).", "one phase's r²SCAN+rVV10 relaxations in our DFT code as a clamped film, with starts and steps from PET-MAD, 5 runs (95 atoms): 212 to 1,191 s each on 8 vCPUs (AMD EPYC, Intel Xeon).", "r²SCAN+rVV10 single points in our DFT code, with a search for lower electronic states and Bader charges (95 atoms): 2,011 s on 8 vCPUs (AMD EPYC).", "the phases, bands and saddle relaxed again in r²SCAN, in our DFT code, with steps from PET-MAD (95 atoms): 6,837 s on 8 vCPUs (Intel Xeon).", "tighter r²SCAN relaxations of the phases in our DFT code (95 atoms): 243 s on 8 vCPUs (AMD EPYC).", "r²SCAN single points in our DFT code, with a search for lower electronic states (95 atoms): 1,237 s on 8 vCPUs (Intel Xeon).", "the phases, bands and saddle relaxed again in PBEsol, in our DFT code, with steps from PET-MAD (95 atoms): 2,570 s on 8 vCPUs (AMD EPYC).", "tighter PBEsol relaxations of the phases in our DFT code (95 atoms): 246 s on 8 vCPUs (Intel Xeon).", "PBEsol single points in our DFT code, with a search for lower electronic states (95 atoms): 573 s on 8 vCPUs (Intel Xeon).", "the phases, bands and saddle relaxed again in LDA, in our DFT code, with steps from PET-MAD (95 atoms): 3,568 s on 8 vCPUs (Intel Xeon).", "tighter LDA relaxations of the phases in our DFT code (95 atoms): 311 s on 8 vCPUs (Intel Xeon).", "LDA single points in our DFT code, with a search for lower electronic states (95 atoms): 387 s on 8 vCPUs (AMD EPYC).", "HSE06 single points in our DFT code, with a search for lower electronic states (95 atoms): 2,999 s on 16 vCPUs (AMD EPYC).", "HSE06 single points in our DFT code, with a search for lower electronic states (95 atoms): 134 s on one H100."]}